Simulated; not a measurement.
{"formula": "ZnTeO4", "space_group": "Pbcn", "property": "electric field gradients and quadrupole couplings", "method": {"name": "r²SCAN", "program": "dft", "known_error": "In our tests on 74 crystals, 83 quadrupole couplings of various elements lay typically 10% from the measured ones, and within 25% four times in five, though small ones can be far off."}, "notes": ["The gradients are for atoms at rest. Vzz is the tensor's principal value of largest size. A coupling is the size of eQVzz/h, for the isotope's tabulated quadrupole moment Q (Stone, IAEA, INDC(NDS)-0833, 2021). A site's number counts its element's sites in the structure's order.", "Spin–orbit coupling is left out, which can move the gradients at and beside Te. In our tests it moved some heavy elements' by next to nothing, and Bi's in Bi₂Se₃ by over half.", "The remaining notes are on the crystal's structure and ground state.", "The gap of an oxide of Zn, Cd, In or tetravalent Sn in r²SCAN is often half the real one."], "caution": "Some of these results are doubtful; see the notes after them.", "structure": {"cell": {"a": 4.678, "b": 5.569, "c": 10.332}, "sites": [["Zn", "4a", 0, 0, 0], ["Te", "4c", 0, 0.3085, 0.25], ["O", "8d", 0.1856, 0.2836, 0.0908], ["O", "8d", 0.2424, 0.046, 0.3244]], "relaxed_in": "r²SCAN", "starting_structure": "a guess, made by putting other elements into another crystal's structure, and relaxing or resizing it with learned potentials"}, "values": {"sites": {"Zn": {"Vzz_1e21_V_per_m2": -5.25, "asymmetry": 0.86, "Vzz_axis": "towards a neighbouring O", "isotope": "67Zn", "quadrupole_coupling_size_MHz": 15.5, "highest_NQR_line_MHz": 4.19}, "Te": {"Vzz_1e21_V_per_m2": -25.4, "asymmetry": 0.1}, "O1": {"Vzz_1e21_V_per_m2": 14.6, "asymmetry": 0.6, "isotope": "17O", "quadrupole_coupling_size_MHz": 9.02, "highest_NQR_line_MHz": 2.55}, "O2": {"Vzz_1e21_V_per_m2": 12.9, "asymmetry": 0.8, "isotope": "17O", "quadrupole_coupling_size_MHz": 7.99, "highest_NQR_line_MHz": 2.18}}}, "ground_state": {"method": "r²SCAN", "program": "dft", "energy_above_hull_meV_per_atom": 0, "magnetic_order": "none"}, "notes_on_the_results": {"notes": ["Where the asymmetry is near 1, Vzz's sign and axis say little."]}, "run_times": {"this_property": ["r²SCAN single point with electric field gradients (24 atoms, 144 k-points): 19 s on 4 vCPUs (AMD EPYC)."]}}